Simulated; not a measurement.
{"formula": "Sr2Ir3O8", "space_group": "C2/m", "property": "magnetic ground state among collinear orders", "method": {"name": "r²SCAN", "program": "The DFT code, and the DFT code for spin–orbit coupling, in r²SCAN's locally collinear form", "known_error": "On insulators without a U in our tests, it told rightly whether a magnet has a net moment or is an antiferromagnet in 124 of 135, missed measured ordered moments by 0.4 μB on average, and gave an order to 9 of 22 that really have none. Its competing phases and elements may have used one too. Put on one zero, their energies agreed within 0.13 meV per atom in nine of ten, but about one magnetic run in fifty ended in another state."}, "notes": ["The moments are spins alone, and a site's is that within a sphere whose radius is about 0.4 of its atom's shortest bond. That holds only a third to three quarters of a 4d or 5d ion's spin.", "A label such as Ir1 counts that element's sites, in the structure's order.", "The values with spin–orbit coupling rest on a further run, with no atom moved and the spins started along c. All the others leave it out.", "The ground state's two gaps alone don't show whether spin–orbit coupling has inverted the bands.", "The magnetic orders were compared without spin–orbit coupling, which is strong on Ir, and can change which is lowest."], "caution": "Some of these results are doubtful; see the notes after them.", "values": {"magnetic_order": "antiferromagnetic", "kind_of_order_is_decided_in_this_method": true, "net_moment_μB_per_formula_unit": 0.0, "site_moments_μB": {"Ir1": [0.31, -0.31], "Ir2": [0.4, -0.4], "O2": [0.17, -0.17], "O3": [0.12, -0.12, 0.04, -0.04]}, "with_spin_orbit": {"sizes_of_spin_moments_μB": {"Ir": {"from": 0.27, "to": 0.33}, "O": {"from": 0.01, "to": 0.14}}}, "without_it_on_the_same_k_points": {"sizes_of_spin_moments_μB": {"Ir": {"from": 0.31, "to": 0.41}, "O": {"from": 0.01, "to": 0.17}}}, "list_of_orders": [{"order": "spins opposed in all of the Ir1–Ir2 pairs at 3.14 Å, none of the Ir2–Ir2 pairs at 3.24 Å, none of the Ir1–Ir1 pairs at 5.39 Å and all of the Ir1–Ir2 pairs at 5.57 Å", "energy_meV_per_magnetic_atom": 0}, {"order": "spins opposed in all of the Ir1–Ir2 pairs at 3.14 Å, none of the Ir2–Ir2 pairs at 3.24 Å, none of the Ir1–Ir1 pairs at 5.39 Å and none of the Ir1–Ir2 pairs at 5.57 Å", "energy_meV_per_magnetic_atom": 0.9}, {"order": "the ground state's order (spins opposed in half of the Ir1–Ir2 pairs at 3.14 Å, all of the Ir2–Ir2 pairs at 3.24 Å, all of the Ir1–Ir1 pairs at 5.39 Å and none of the Ir1–Ir2 pairs at 5.57 Å)", "energy_meV_per_magnetic_atom": 5.3}]}, "structure": {"cell": {"a": 11.358, "b": 6.361, "c": 5.391, "beta": 110.76}, "sites": [["Sr", "4i", 0.2801, 0, 0.8325], ["Ir", "2a", 0, 0, 0], ["Ir", "4h", 0, 0.2546, 0.5], ["O", "4i", 0.0918, 0, 0.4088], ["O", "4i", 0.4013, 0, 0.5409], ["O", "8j", 0.097, 0.2189, 0.8868]], "relaxed_in": "r²SCAN", "starting_structure": "a calculated one from the Alexandria database"}, "ground_state": {"method": "r²SCAN", "program": "The DFT code, and the DFT code for spin–orbit coupling, in r²SCAN's locally collinear form", "energy_above_hull_meV_per_atom": 27}, "notes_on_the_results": {"notes": ["By their coarse meshes of k-points, the list's energies can be several meV off.", "Spins are parallel out to 3.12 Å, and opposed in half of the Ir1–Ir2 pairs at 3.14 Å and in all of the Ir2–Ir2 pairs at 3.24 Å. The spins form (1 1 −1) layers 1.0 to 2.1 Å apart, three up and three down.", "This is the lowest state found from 13 collinear starts. The list's distances and energies, per Ir, are from rougher runs with fewer k-points, on the structure relaxed from parallel spins. With the two compared states relaxed and with the full k-points, this state lies 3.5 meV per Ir below the state that parallel spins led to. The order that is lowest in the list ends 3.5 meV per Ir above this one. Some spins of a parallel start turned over by themselves, so there is no relaxed parallel state to compare with. The list leaves out further states, from +5.4 up.", "In its magnetic order, a distortion strains the crystal by up to 0.9% and shifts atoms by up to 0.04 Å, which is averaged out in the structure that is given. Before that averaging, Ir2 has 6 O at 1.95 to 2.08 Å.", "Without a U, the gap in r²SCAN of a compound with moments on an open d shell can be several times too narrow.", "The two runs' gaps are 0.30 eV with the coupling and 0.25 eV without it. The gap with the coupling is given as it stands, so its difference from the ground state's own gap includes the change of PAW data. With the coupling, single spins ended up to 84° from their starting order and axis, so its changes include that.", "With spin–orbit coupling, Ir's spin density can point many ways within each atom, and r²SCAN has no unique form for that. The run with it takes the locally collinear form, which follows the spin's direction at each point. The gap and Ir's spin can depend strongly on that choice, and on the code. The projected form, which is the DFT code's default and takes only the spin along one axis, tends to give narrower gaps, and the multicollinear form wider ones. None is known to be the most accurate.", "The integral of the spin density's size, whatever its direction, is 2.32 μB per formula unit with the coupling and 2.53 without it."]}}